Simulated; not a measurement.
{"formula": "TeO2", "space_group": "P4_12_12", "property": "a dopant's or impurity's charge states, levels and formation energy", "of": {"defect": "Ta on Te's site"}, "series": ["Guests on Te's site in TeO2 (P4_12_12)", "Ta on Te's site in different crystals"], "results": {"r²SCAN": {"method": {"name": "r²SCAN supercell at one k-point, searched from several starting structures in PBEsol, corrected for its size, and set against HSE06's band edges, with the energies of the states that are stable or nearly so from a larger supercell of 96 atoms", "program": "VASP 6.6.1 for the supercells and the alignment of the band edges, and our DFT code for the host's permittivities, gap in HSE06 and competing phases, with our own scripts for the search, the relaxations and the size correction", "known_error": "As it's run here, against 33 measured levels of 4d and 5d metals on a site (21 in Si or Ge), this method was 0.18 eV off on average, or 14% of the gap (35% at worst), and mostly too high, where guessing mid-gap is 26% off. Any that it didn't find in the gap (5) count as at its edge. That passed our mark. As it's run here, 16 levels of single donors were 0.12 eV from measured ones on average, or 39% of their mean depth. It gave no value for 4 more, which may be the harder ones. The tests of the method as it's run here weren't blind: the calculation, and our rules for which values count, were refined after results on those cases had been seen, though nothing was fitted to them. With earlier builds and no larger supercell, a blind test missed our pass mark on 20 donors, whose depths were 0.15 eV from measured ones on average (75% of the mean depth). Formation energies were checked only for 8 interstitial 3d metals in Si, and were 0.43 eV (16%) from measured ones on average, and mostly too low.", "formation_energies": "They are VASP's, all lowered by 0.20 eV, which is our DFT code's difference from it on single points at a charge of +1, each with its own elements. That is because VASP's PAW files here are lighter."}, "values": {"host_band_gap_in_HSE06_eV": 4.17, "stable_charges": [1, -1], "transition_levels": [{"charges": "+1/-1", "above_valence_band_eV": 2.56, "below_conduction_band_eV": 1.61}], "formation_energy_with_fermi_level_at_valence_band_top_eV": {"+1": -0.51, "0": 2.15, "-1": 4.61}, "formation_energy_with_fermi_level_in_mid_gap_eV": 1.57, "growth_for_these_energies": {"favours_the_defect": "most", "chemical_potentials_from_elements_at_0_K_eV": {"Ta": -7.03, "Te": 0.0}, "in_equilibrium_with": ["elemental Te", "solid Ta₂Te₄O₁₃ (structure by analogy)"]}, "capture_of_a_carrier": {"charge_before": -1, "captures": "hole", "zero_phonon_line_eV": 2.46, "relaxation_energy_eV": 0.84, "mean_phonon_energy_meV": 46, "huang_rhys_factor": 18.2, "classical_barrier_to_nonradiative_capture_eV": 0.79, "emission_peak_if_radiative_eV": 1.62, "emission_width_at_300_K_eV": 0.55}}, "bader_charges": {"method": "Bader's partition of r²SCAN's density in our DFT code, on VASP's structures and spins, in units of e. They are usually much smaller than formal charges.", "by_the_cell's_charge": {"+1": {"guest": 2.94, "atom_that_it_replaces": 2.48, "nearest_neighbours": [{"element": "O", "count": 4, "mean_charge": -1.2, "in_the_perfect_crystal": -1.24}]}, "−1": {"guest": 3.0, "atom_that_it_replaces": 2.48, "nearest_neighbours": [{"element": "O", "count": 5, "mean_charge": -1.24, "in_the_perfect_crystal": -1.24}]}}}, "second_code": {"method": "Our DFT code repeated the stable states in r²SCAN as single points on VASP's structures and spins, with its own PAW files and its own energies of the elements. It then searched each for a lower electronic state, with the spin free and the atoms held. The structures, the band edges, any change in a larger supercell and any hydrogen-like estimate are taken from the first calculation, so those aren't checked.", "levels_above_valence_band": {"(+1/−1)": {"VASP_eV": 2.56, "dft_eV": 2.57, "difference_as_percent_of_the_gap": 0.2}}, "formation_energy_from_the_elements_in_mid_gap": {"VASP_eV": -5.26, "dft_eV": -5.46, "difference_as_percent": -3.8}, "search_by_charge": {"+1": "It found no state more than 0.05 eV lower.", "−1": "It found no state more than 0.05 eV lower."}}, "g0w0": {"method": "Our DFT code ran G₀W₀ from r²SCAN, without spin–orbit coupling, on the host's own cell, with a k-mesh of 3×3×2, and on the defect's closed shells, with the supercell's 48 sites and one k-point. A closed shell's quasiparticle gives the level with the atoms held, and our own code corrects that for the cell's size, taking its charge as a point. VASP's energy of the relaxation that follows is added where an electron leaves, and subtracted where one arrives. A level that takes several electrons at once is the mean of its steps. These levels weren't converged in the cell's size or checked against measurements, and a d or f level can depend strongly on the functional from which G₀W₀ starts.", "host's_gap_eV": 4.62, "levels": {"(+1/−1)": {"r²SCAN's_level_as_percent_of_HSE06's_gap": 61, "G₀W₀'s_level_above_its_valence_band_eV": 2.75, "as_percent_of_its_gap": 60, "steps": [{"from_charge": 1, "to_charge": 0, "G₀W₀'s_level_with_the_atoms_held_eV": 4.62, "r²SCAN's_relaxation_energy_eV": 1.49, "change_in_a_larger_supercell_eV": -0.07}, {"from_charge": -1, "to_charge": 0, "G₀W₀'s_level_with_the_atoms_held_eV": 1.53, "r²SCAN's_relaxation_energy_eV": 0.84, "change_in_a_larger_supercell_eV": 0.07}]}}}}, "HSE06": {"method": {"name": "HSE06 supercell at one k-point, with the atoms relaxed from where r²SCAN left them after a search in PBEsol, and corrected for its size, with r²SCAN's changes of energy in a larger supercell of 96 atoms", "program": "Our DFT code, after the semilocal runs in VASP 6.6.1, with our own scripts for the search, the relaxations and the size correction", "known_error": "As it's run here, against 33 measured levels of 4d and 5d metals on a site (21 in Si or Ge), this method was 0.12 eV off on average, or 10% of the gap (32% at worst), and mostly too high, where guessing mid-gap is 26% off. Any that it didn't find in the gap (6) count as at its edge. That passed our mark. As it's run here, 19 levels of single donors were 0.10 eV from measured ones on average, or 32% of their mean depth. It gave no value for 1 more, which may be the harder ones. The tests of the method as it's run here weren't blind: the calculation, and our rules for which values count, were refined after results on those cases had been seen, though nothing was fitted to them. With an earlier build of VASP, no larger supercell and the atoms held, a blind test missed our pass mark on 20 donors, whose depths were 0.13 eV from measured ones on average (59% of the mean depth)."}, "values": {"host_band_gap_eV": 4.2, "stable_charges": [1, -1], "transition_levels": [{"charges": "+1/-1", "above_valence_band_eV": 2.51, "below_conduction_band_eV": 1.69}]}}, "DD-RSH-CAM": {"method": {"name": "DD-RSH-CAM supercell at one k-point, with the atoms relaxed from where r²SCAN left them after a search in PBEsol, and corrected for its size, with r²SCAN's changes of energy in a larger supercell of 96 atoms", "program": "Our DFT code, after the semilocal runs in VASP 6.6.1, with our own scripts for the search, the relaxations and the size correction", "known_error": "As it's run here, against 31 measured levels of 4d and 5d metals on a site (21 in Si or Ge), this method was 0.17 eV off on average, or 13% of the gap (32% at worst), and mostly too high, where guessing mid-gap is 25% off. Any that it didn't find in the gap (6) count as at its edge. That passed our mark. It gave no value for 2 more. As it's run here, 20 levels of single donors were 0.15 eV from measured ones on average, or 50% of their mean depth, and mostly too deep. The tests of the method as it's run here weren't blind: the calculation, and our rules for which values count, were refined after results on those cases had been seen, though nothing was fitted to them. With an earlier build of VASP, no larger supercell and the atoms held, a blind test missed our pass mark on 17 donors, whose depths were 0.19 eV from measured ones on average (79% of the mean depth)."}, "values": {"host_band_gap_eV": 4.97, "stable_charges": [1, -1], "transition_levels": [{"charges": "+1/-1", "above_valence_band_eV": 2.94, "below_conduction_band_eV": 2.03}]}}}, "agreement": "The functionals r²SCAN, HSE06 and DD-RSH-CAM agree that this defect can turn positive (a donor level) or negative (an acceptor level), and that it is stable at a charge of +1 and −1. A level counts here however deep it is, and needn't dope the crystal. The one level that can be compared is (+1/−1): r²SCAN, HSE06 and DD-RSH-CAM put it 61%, 60% and 59% of the way up their gaps, and differ by 2% of the gap. These results aren't independent: the hybrids start from r²SCAN's structures and spins, or from each other's, and try no other charge, and r²SCAN takes HSE06's band edges.", "formation_energy_from_the_elements_in_mid_gap": {"about": "The guest comes from its element at 0 K, and any atom that it replaces returns to its own, so no compound limits their chemical potentials. The Fermi level is in the middle of HSE06's gap, and each method has its own lowest charge there. The elements have r²SCAN's structures and magnetic orders in each method, but for weak moments and moves worth under 0.05 eV, and any change that r²SCAN found in a larger supercell is added in each. Unless it's noted otherwise, the r²SCAN and rev-vdW-DF2 values are VASP's, shifted by our DFT code's difference from it on single points in r²SCAN. The HSE06 value comes from the same code and supercells as its levels, with no dispersion forces. The rev-vdW-DF2 value comes from single points in VASP on r²SCAN's structures and spins, at each charge within 0.5 eV of the lowest in r²SCAN. HSE06's and rev-vdW-DF2's formation energies haven't been checked against measurements. HSE06's value rests on elemental Ta, and a hybrid is poorly suited to a metal with partly filled d bands.", "r²SCAN": {"program": "VASP, shifted towards our DFT code", "charge": 1, "energy_eV": -5.46}, "HSE06": {"program": "our DFT code", "charge": 1, "energy_eV": -5.27, "by_charge_with_fermi_level_at_valence_band_top_eV": {"+1": -7.37, "−1": -2.36}}, "rev-vdW-DF2": {"program": "VASP, shifted towards our DFT code", "charge": 1, "energy_eV": -5.11}, "agreement": {"on_the_sign": "they agree", "spread_eV": 0.35, "spread_as_percent_of_the_mean_size": 7}}, "explaining_quantities": {"about": "These are for the first supercell, and the charges that came out stable, except those whose energy is only an estimate. Each functional relaxes from the last one's structure, and stops once it's predicted to gain under 8 meV more (16 in r²SCAN, after its first step), so distances may be a few hundredths of an Å off its own minimum, or still the last one's. One k-point can split bonds that should be equal, by as much as 6% for a soft centre in a narrow gap, and so a splitting of that size doesn't show a real distortion. A guest's move off its site may be false too. Orbitals are Kohn–Sham ones at the supercell's one k-point, which misses the band edges, and count from that functional's own valence-band top with no correction for the cell's charge, so they aren't transition levels. The nearest atoms needn't all be bonded.", "host_band_edges_on_r²SCAN's_structure_with_the_mean_potentials_aligned": {"r²SCAN": {"valence_band_top_eV": 0.0, "conduction_band_bottom_eV": 3.41}, "HSE06": {"valence_band_top_eV": -0.56, "conduction_band_bottom_eV": 3.61}}, "host_static_permittivity_in_r²SCAN_principal_values": [19.5, 19.5, 24.2], "r²SCAN": {"moments_and_shares": "within VASP's atomic spheres", "nearest_atoms_of_the_replaced_atom_Å": {"O": [1.88, 1.88, 2.12, 2.12]}, "by_charge": {"+1": {"nearest_atoms_Å": {"O": [1.8, 1.85, 1.99, 1.99]}, "guest_off_its_site_Å": 0.24, "largest_move_of_a_host_atom_Å": 0.52, "the_cell's_moment_μB": 0, "highest_filled_orbital": {"eV": -0.07, "percent_on_the_guest": 0}, "lowest_empty_orbital": {"eV": 3.52, "percent_on_the_guest": 28}}, "-1": {"nearest_atoms_Å": {"O": [1.85, 1.9, 1.94, 2.02, 2.04]}, "guest_off_its_site_Å": 0.13, "largest_move_of_a_host_atom_Å": 1.54, "the_cell's_moment_μB": 0, "highest_filled_orbital": {"eV": 1.24, "percent_on_the_guest": 1}, "lowest_empty_orbital": {"eV": 3.44, "percent_on_the_guest": 7}}}}, "HSE06": {"moments_and_shares": "Hirshfeld's and Voronoi's, in our DFT code", "nearest_atoms_of_the_replaced_atom_Å": {"O": [1.87, 1.87, 2.11, 2.11]}, "by_charge": {"+1": {"nearest_atoms_Å": {"O": [1.78, 1.83, 1.97, 1.97]}, "guest_off_its_site_Å": 0.25, "largest_move_of_a_host_atom_Å": 0.53, "the_cell's_moment_μB": 0, "highest_filled_orbital": {"eV": -0.08, "percent_on_the_guest": 0}, "lowest_empty_orbital": {"eV": 4.37, "percent_on_the_guest": 11}}, "-1": {"nearest_atoms_Å": {"O": [1.84, 1.89, 1.92, 2.01, 2.03]}, "guest_off_its_site_Å": 0.12, "largest_move_of_a_host_atom_Å": 1.54, "the_cell's_moment_μB": 0, "highest_filled_orbital": {"eV": 1.34, "percent_on_the_guest": 0}, "lowest_empty_orbital": {"eV": 4.26, "percent_on_the_guest": 4}}}}, "DD-RSH-CAM": {"moments_and_shares": "Hirshfeld's and Voronoi's, in our DFT code", "nearest_atoms_of_the_replaced_atom_Å": {"O": [1.85, 1.85, 2.09, 2.09]}, "by_charge": {"+1": {"nearest_atoms_Å": {"O": [1.76, 1.81, 1.95, 1.95]}, "guest_off_its_site_Å": 0.26, "largest_move_of_a_host_atom_Å": 0.55, "the_cell's_moment_μB": 0, "highest_filled_orbital": {"eV": -0.09, "percent_on_the_guest": 0}, "lowest_empty_orbital": {"eV": 5.15, "percent_on_the_guest": 12}}, "-1": {"nearest_atoms_Å": {"O": [1.82, 1.9, 1.91, 2.0, 2.02]}, "guest_off_its_site_Å": 0.11, "largest_move_of_a_host_atom_Å": 1.57, "the_cell's_moment_μB": 0, "highest_filled_orbital": {"eV": 1.33, "percent_on_the_guest": 0}, "lowest_empty_orbital": {"eV": 5.03, "percent_on_the_guest": 5}}}}}, "structure": {"host": {"relaxed_in": "r²SCAN", "relaxed_by": "our DFT code", "cell": {"a": 4.844, "c": 7.703}, "sites": [["Te", "4a", 0.0299, 0.0299, 0], ["O", "8b", 0.1388, 0.2619, 0.1841]], "starting_structure": "a measured one from the Crystallography Open Database"}, "defect_in_r²SCAN": {"supercell_vectors_Å": [[-9.689, 0.0, 0.0], [0.0, -9.689, 0.0], [-4.844, -4.844, 7.703]], "the_16_nearest_atoms_from_the_guest_by_charge_Å": {"+1": [["O", 0.62, 1.17, 1.22], ["O", 1.03, 0.48, -1.46], ["O", -1.5, 1.11, -0.67], ["O", 1.27, -1.48, 0.39], ["O", -1.16, -0.79, 1.87], ["O", -0.83, -1.51, -2.48], ["Te", -0.29, -0.4, 3.56], ["O", -3.33, -1.41, 0.23], ["Te", 2.02, -2.6, 1.73], ["O", -1.42, -3.42, -0.65], ["Te", 2.35, 2.0, -2.18], ["Te", 2.24, 2.46, 1.78], ["Te", -2.52, 1.9, -2.08], ["O", 3.49, 1.53, -0.75], ["O", 0.97, -2.07, 3.19], ["O", 1.65, 3.54, 0.35]], "-1": [["O", 0.56, 1.14, 1.35], ["O", -1.35, -0.86, 1.01], ["O", 1.22, 0.55, -1.4], ["O", -1.31, 1.43, -0.56], ["O", 1.38, -1.39, 0.58], ["O", -0.74, -1.2, -1.98], ["Te", -0.32, -0.27, -3.61], ["O", -1.39, -3.38, -0.35], ["Te", 2.43, 2.12, -1.82], ["Te", -2.5, 2.09, -1.85], ["Te", 2.07, 2.34, 2.09], ["Te", 2.02, -2.48, 1.99], ["O", 3.47, 1.63, -0.31], ["Te", -2.58, -2.25, 1.89], ["O", -2.0, 0.95, -3.27], ["Te", -0.55, -0.54, 3.89]]}}}, "notes": {"on all the methods": ["Charges from +1 to −1 were calculated, in a supercell of 48 atoms whose images lie 9.7 Å apart. There, at one mean-value k-point, away from Γ, VASP relaxed 42 defect structures with PBEsol, and then, with r²SCAN, the best at each charge that the defect held. A relaxation stops, often at its first step in the second functional, once it is predicted to gain under 4 meV more in the first or 8 meV in the second (16 after its first step), and that gain is counted. One that runs out of steps may have up to 50 meV left. The size correction (after Kumagai and Oba) uses a static permittivity of 19 to 24 by axis. Of the structures in PBEsol, 28 began from random distortions, at charges of +1, 0 and −1, and one of these came to no usable end. Where PBEsol left other forms near the best there, the lowest few were relaxed in r²SCAN too. Last, three in PBEsol began from the best structure of a nearby charge. That stage found no clearly lower state that is counted. Since the first supercell's size can decide between close structures, two more of them, at a charge of +1, were relaxed in r²SCAN in a larger one too. No clearly lower state came of that.", "Only the nearest neighbours are listed, so longer bonds may be left out.", "Every value leaves out spin–orbit coupling, which in r²SCAN narrows the host's gap by 0.09 eV (3%). It is strong in the 5d shell of Ta, so any level or spin that involves that shell is less sure.", "The host was relaxed with its symmetry kept. On a coarser k-mesh that both codes took, VASP's gap with the supercell's PAW files differs from our DFT code's in HSE06 by +0.014 eV (+0.3%), and in DD-RSH-CAM by −0.061 eV (−1.2%). The conduction-band bottom is set by our DFT code's gap, so depths below it from VASP's cells would change by as much against VASP's own.", "DD-RSH-CAM's share of exact exchange comes from the electronic permittivity in r²SCAN, and wasn't made self-consistent. Fitted to the screening in the random-phase approximation on r²SCAN's bands, its inverse range is 1.34 Å⁻¹.", "The search can still miss a lower structure. In 91 settled defects of a random sample, twelve further random starting structures at each charge that they held lowered the least energy at some Fermi level by over 0.1 eV in 11, in r²SCAN's first supercell. The median of those falls was 0.4 eV (17% of the gap), and the largest 1.9 eV. Counting unstable charges too, 27 of 424 states fell by over 0.1 eV. This record's values include no such further random structures.", "To scale any error here, 0.1 eV is 2.4% of this crystal's gap in HSE06. The tests and other runs of ours that the methods' notes cite mostly used earlier builds of the programs."], "on r²SCAN": ["Aligned by the mean electrostatic potential, HSE06's valence-band top lies 0.56 eV below r²SCAN's, and its conduction-band bottom 0.20 eV above r²SCAN's, whose gap is 3.41 eV with the supercell's settings. Unless it is said below, a deep level stays put while those edges move, so its depth changes by that edge's shift.", "With r²SCAN, VASP also relaxed the states that are stable or nearly so in a larger supercell, of 96 atoms whose images lie 12.4 Å apart, and corrected them likewise. That changed their energies by −0.05 eV at +1, −0.12 eV at 0 and −0.05 eV at −1. The results include those changes, while the structures and the relaxation that follows a capture are the first cell's. Any other charge takes the change of the nearest one that was repeated. Counting from the valence-band top, the first cell alone gave (+1/−1) at 2.56 eV.", "The level (+1/−1) takes more than one electron at once (negative U), and there the charge 0 lies 0.10 eV higher.", "At a charge of +1, it has 4 O at 1.80 to 1.99 Å, where Te had 4 O at 1.88 to 2.13 Å. At a charge of −1, it has 5 O at 1.85 to 2.04 Å, where Te had 4 O at 1.88 to 2.13 Å, and one O atom has moved 1.5 Å towards the defect's site.", "At a charge of −1 the defect can capture a hole from the valence-band top, which frees 2.46 eV. The atoms then move, by 4.9 amu^½ Å in mass-weighted distance, and give 0.84 eV to phonons, so the emission peaks at 1.62 eV. Of that relaxation, 0.17 eV is the correction for the cell's size, mostly for the ions' polarisation beyond it. The motion and its forces are only those within the cell. By the forces that set off that motion, the phonons' mean energy is 46 meV, and so the Huang–Rhys factor is 18. That makes the band 0.46 eV wide at half its height in the cold, and 0.55 eV at 300 K. The two states' parabolas cross 0.79 eV up, which is the classical barrier to capture without light. Any error in HSE06's gap passes into these energies. This capture is at the level (0/−1), 2.46 eV above the valence-band top and 1.71 eV below the conduction-band bottom. That isn't among the levels above, since the state at a charge of 0 misses being stable by 0.10 eV where it comes nearest. In that state, with one unpaired electron and 61% of the atoms' spin on one Te, it has 5 O at 1.84 to 2.04 Å, where Te had 4 O at 1.88 to 2.13 Å, and one O atom has moved 1.3 Å towards the defect's site. Stiff modes rule the phonons' mean energy, so the Huang–Rhys factor is a lower bound. This isn't the light of a transition within Ta's own d or f shells, which wasn't calculated. The hole is taken from its band's edge, though by this method it first traps itself in this crystal, by 0.35 eV, which would lower the zero-phonon line by as much. In our tests of an earlier version of this method in GaN, emission peaks were 0.15 to 0.9 eV too low, or 4 to 26% of its gap.", "Where Ta has a partly filled d or f shell, its levels are less sure, since r²SCAN misplaces such a shell.", "O₂ is taken as no richer than at 1000 K and 1 bar, and all else is at 0 K. With the Fermi level less than 0.51 eV above the valence-band top its energy is below zero, so it would form until it had pushed the Fermi level back.", "HSE06 often makes so wide a gap too narrow, by a few tenths of an eV or, in the widest, by over 2 eV, so levels may lie further from one edge or both than is given, and one just inside the true gap may be missed. The edges' error also passes into the formation energies of charged states, and of those with a shallow or localised carrier.", "The chemical potentials rest on energies at 0 K in r²SCAN, by our DFT code, of the elements, the host and any competing phases, each relaxed within its symmetry and searched for lower magnetic states in small cells. Those phases were picked from lists of known and predicted crystals by earlier calculations and learned potentials' estimates, so one may have been missed. Unmeasured cells that seem to be only the host with a little of the guest weren't counted.", "The potentials depend on a compound of which our lists have no measured structure. If it isn't really so stable, the defect would usually cost less."], "on HSE06": ["Our DFT code then relaxed the perfect cell and three of the defect's structures in HSE06, on the same lattice. The perfect cell's atoms moved by up to 0.02 Å, which gained 0.09 eV, and the defect's structures were given the same moves beforehand. The valence-band top and the gap of 4.20 eV are HSE06's by our DFT code for the crystal's own cell, whose atoms were relaxed likewise, but on a k-mesh and with its symmetry kept. That widened the gap by 0.03 eV.", "At each structure's end our DFT code searched for a lower electronic state, with the net spin free. The atoms were held in that search, so it can miss a state that is lower only once they have moved. For the states that count it found none more than 0.03 eV lower.", "With r²SCAN, VASP also relaxed the states that are stable or nearly so in a larger supercell, of 96 atoms whose images lie 12.4 Å apart, and corrected them likewise. That changed their energies by −0.05 eV at +1, −0.12 eV at 0 and −0.05 eV at −1. HSE06 wasn't run in that cell, and its energies at those charges are given the same changes. Any other charge takes the change of the nearest one that was repeated.", "As the Fermi level rises through the gap, the defect's charge goes from +1 to −1. (+1/−1) lies 2.51 eV above the valence-band top and 1.69 eV below the conduction-band bottom. It takes more than one electron at once (negative U), and there the charge 0 lies 0.16 eV higher.", "Counting from the valence-band top, the study from r²SCAN's energies, in HSE06's gap of 4.17 eV on r²SCAN's structure, has (+1/−1) at 2.56 eV.", "At a charge of +1, it has 4 O at 1.78 to 1.97 Å, where Te had 4 O at 1.87 to 2.12 Å, and lies 0.3 Å off the site. At a charge of −1, it has 5 O at 1.84 to 2.03 Å, where Te had 4 O at 1.87 to 2.12 Å, and one O atom has moved 1.5 Å towards the defect's site.", "The defect's own relaxation in HSE06 gained 0.02 eV at +1, 0.04 eV at 0 and 0.03 eV at −1.", "The following capture's numbers are only for information, and aren't settled, since one of its two states isn't counted as stable. At a charge of −1 the defect can capture a hole from the valence-band top, which frees 2.35 eV. The atoms then move, by 5.2 amu^½ Å in mass-weighted distance, and give 0.91 eV to phonons, so the emission peaks at 1.44 eV. Of that relaxation, 0.18 eV is the correction for the cell's size, mostly for the ions' polarisation beyond it. The motion and its forces are only those within the cell. By the forces that set off that motion, the phonons' mean energy is 48 meV, and so the Huang–Rhys factor is 19. That makes the band 0.49 eV wide at half its height in the cold, and 0.57 eV at 300 K. The two states' parabolas cross 0.57 eV up, which is the classical barrier to capture without light. Any error in HSE06's gap passes into these energies. This capture is at the level (0/−1), 2.35 eV above the valence-band top and 1.85 eV below the conduction-band bottom. That isn't among the levels above, since the state at a charge of 0 misses being stable by 0.16 eV where it comes nearest. In that state, with one unpaired electron and 65% of the atoms' spin on one Te, it has 5 O at 1.82 to 2.03 Å, where Te had 4 O at 1.87 to 2.12 Å, and one O atom has moved 1.4 Å towards the defect's site.", "Where Ta has a partly filled d or f shell, its levels are less sure, since its starting structures and spins come from semilocal functionals, and a hybrid too can misplace such a shell.", "HSE06 often makes so wide a gap too narrow, by a few tenths of an eV or, in the widest, by over 2 eV, so levels may lie further from one edge or both than is given, and one just inside the true gap may be missed."], "on DD-RSH-CAM": ["Our DFT code then relaxed the perfect cell and three of the defect's structures in DD-RSH-CAM, on the same lattice. The perfect cell's atoms moved by up to 0.05 Å, which gained 0.74 eV, and the defect's structures were given the same moves beforehand. The valence-band top and the gap of 4.97 eV are DD-RSH-CAM's by our DFT code for the crystal's own cell, whose atoms were relaxed likewise, but on a k-mesh and with its symmetry kept. That widened the gap by 0.08 eV. DD-RSH-CAM's share of exact exchange falls from 100% at short range to 20% at long range, which is the inverse of the crystal's electronic permittivity, and is half way between at 0.4 Å.", "At each structure's end our DFT code searched for a lower electronic state, with the net spin free. The atoms were held in that search, so it can miss a state that is lower only once they have moved. For the states that count it found none more than 0.03 eV lower.", "With r²SCAN, VASP also relaxed the states that are stable or nearly so in a larger supercell, of 96 atoms whose images lie 12.4 Å apart, and corrected them likewise. That changed their energies by −0.05 eV at +1, −0.12 eV at 0 and −0.05 eV at −1. DD-RSH-CAM wasn't run in that cell, and its energies at those charges are given the same changes. Any other charge takes the change of the nearest one that was repeated.", "As the Fermi level rises through the gap, the defect's charge goes from +1 to −1. (+1/−1) lies 2.94 eV above the valence-band top and 2.03 eV below the conduction-band bottom. It takes more than one electron at once (negative U), and there the charge 0 lies 0.24 eV higher.", "Counting from the valence-band top, the study from r²SCAN's energies, in HSE06's gap of 4.2 eV, has (+1/−1) at 2.56 eV. That puts (+1/−1) 1.61 eV below HSE06's conduction-band bottom.", "At a charge of +1, it has 4 O at 1.76 to 1.95 Å, where Te had 4 O at 1.85 to 2.10 Å, and lies 0.3 Å off the site. At a charge of −1, it has 5 O at 1.82 to 2.02 Å, where Te had 4 O at 1.85 to 2.10 Å, and one O atom has moved 1.6 Å towards the defect's site.", "The defect's own relaxation in DD-RSH-CAM gained 0.05 eV at +1, 0.14 eV at 0 and 0.14 eV at −1.", "The following capture's numbers are only for information, and aren't settled, since one of its two states isn't counted as stable. At a charge of −1 the defect can capture a hole from the valence-band top, which frees 2.70 eV. The atoms then move, by 5.6 amu^½ Å in mass-weighted distance, and give 0.98 eV to phonons, so the emission peaks at 1.72 eV. Of that relaxation, 0.17 eV is the correction for the cell's size, mostly for the ions' polarisation beyond it. The motion and its forces are only those within the cell. By the forces that set off that motion, the phonons' mean energy is 48 meV, and so the Huang–Rhys factor is 20. That makes the band 0.51 eV wide at half its height in the cold, and 0.60 eV at 300 K. The two states' parabolas cross 0.75 eV up, which is the classical barrier to capture without light. Any error in DD-RSH-CAM's gap passes into these energies. This capture is at the level (0/−1), 2.70 eV above the valence-band top and 2.27 eV below the conduction-band bottom. That isn't among the levels above, since the state at a charge of 0 misses being stable by 0.24 eV where it comes nearest. In that state, with one unpaired electron and 65% of the atoms' spin on one Te, it has 5 O at 1.80 to 2.01 Å, where Te had 4 O at 1.85 to 2.10 Å, and one O atom has moved 1.4 Å towards the defect's site.", "Where Ta has a partly filled d or f shell, its levels are less sure, since its starting structures and spins come from semilocal functionals, and a hybrid too can misplace such a shell.", "In our tests on oxides of Zn, Cd or main-group metals, DD-RSH-CAM's gap was usually wider than the measured one, in nine of them by 0.7 eV on average. So this gap may be too wide, and levels may lie nearer one edge or both than is given."]}, "run_times": ["HSE06 single point, with a search for lower states, in our DFT code, 2 runs (48 atoms): 151 to 435 s each on 8 vCPUs (AMD EPYC, Intel Xeon).", "HSE06 relaxation, with a search for lower states, in our DFT code, 4 runs (48 atoms): 140 to 502 s each on 8 vCPUs (AMD EPYC, Intel Xeon).", "HSE06 band edges of the host in our DFT code (12 atoms): 13 s on 16 vCPUs (AMD EPYC).", "HSE06 relaxation of the host's own cell in our DFT code (12 atoms): 64 s on 8 vCPUs (Intel Xeon).", "HSE06 band edges of the host in our DFT code (12 atoms): 73 s on 8 vCPUs (Intel Xeon).", "DD-RSH-CAM single point, with a search for lower states, in our DFT code, 2 runs (48 atoms): 201 to 544 s each on 8 vCPUs (AMD EPYC, Intel Xeon).", "DD-RSH-CAM relaxation, with a search for lower states, in our DFT code, 4 runs (48 atoms): 189 to 1,501 s each on 8 vCPUs (AMD EPYC, Intel Xeon).", "DD-RSH-CAM band edges of the host in our DFT code (12 atoms): 32 s on 16 vCPUs (AMD EPYC).", "DD-RSH-CAM relaxation of the host's own cell in our DFT code (12 atoms): 380 s on 8 vCPUs (Intel Xeon).", "DD-RSH-CAM band edges of the host in our DFT code (12 atoms): 66 s on 8 vCPUs (AMD EPYC).", "HSE06 single point of a reference in our DFT code, 2 runs (1 to 3 atoms): 27 to 43 s each on 8 vCPUs (AMD EPYC).", "r²SCAN single point, with a search for lower states, in our DFT code, 3 runs (48 atoms): 40 to 91 s each on 8 vCPUs (Intel Xeon).", "r²SCAN single point of a reference in our DFT code, 2 runs (1 to 3 atoms): 4 to 10 s each on 8 vCPUs (AMD EPYC).", "G₀W₀ of the host in our DFT code (12 atoms): 9 s on 16 vCPUs (AMD EPYC).", "G₀W₀ of a doped supercell in our DFT code, 2 runs (48 atoms): 70 to 71 s each on 16 vCPUs (AMD EPYC)."]}